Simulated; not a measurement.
{"material": "amorphous Zr₀.₉Ga₀.₁O₁.₉₅ on GaP", "family": "amorphous insulators on silicon, germanium and other cubic channels", "design": {"channel": "GaP", "host": "Zr", "guest": "Ga", "share": 0.1, "nitrogen": 0}, "what": "one cell of amorphous Zr₀.₉Ga₀.₁O₁.₉₅", "formula": "Ga4Zr31O68", "method": "Quenched from the melt with the learned potential PET-MAD, which also gave the vibrations, and relaxed with its cell in r²SCAN (our DFT code). The gap with vibrations is from one snapshot, so its difference from the gap at rest is noisy. A gap is at Γ. It passes over one filled level for every 20 anions, and up to as many empty ones that are spread over fewer than ten atoms. The optical permittivity is from r²SCAN in VASP.", "check_against_measurements": {"summary": "This method failed its check, against internal photoemission from one group on 12 channels and photoemission from seven groups on silicon. Between channels, a change in the insulator's conduction edge over the channel's valence edge was 0.68 eV off (root mean square), where 0.5 was allowed and predicting no change gives 0.70. A change of insulator was 0.69 eV off for electrons, against 0.64, and 0.87 for holes, against 0.92. Without silica, both were about twice as far off as predicting no change. Against internal photoemission, the conduction edges of insulators other than silica lay 0.5 eV too low on silicon, on average, and 0.5 eV too high on germanium. Barriers for holes were 0.7 eV too high on average, and Al₂O₃'s and HfO₂'s on silicon 0.9 to 2.3 eV too high. Nine of the alloy channels weren't compared, SiGe among them. The channel's gap, which the barrier for electrons subtracts, is unchecked, as are the density, the permittivity and the bonds.", "properties": {}}, "caveats": ["By our own rule, a cell is partly crystallised if its cations' strongest Bragg peak is over half a perfect crystal's. Glassy ones have 0.15 to 0.4 of it, and some lie between.", "The hybrid's gaps of these glasses can miss those of real films by about 2 eV either way. Silica's is 9.9 eV against a measured 8.9 (Afanas'ev and Stesmans, 2000)."], "quench_ps": 14.1, "partly_crystallised": false, "density_g_cm3": 5.179, "optical_permittivity_zz": 4.426, "gap_ev": {"r2scan": 4.214, "hse06": 5.286, "dielectric_dependent_pbe0": 5.825, "dielectric_dependent_pbe0_with_vibrations": 5.568}, "cations": {"Ga": {"anions_around": 5.0, "median_bond_angstrom": 1.911}, "Zr": {"anions_around": 6.452, "median_bond_angstrom": 2.135}}, "largest_force_left_ev_angstrom": 0.041, "structure_from_learned_potential": {"lattice_angstrom": [[11.041, 0.0, 0.0], [0.0, 11.041, 0.0], [0.0, 0.0, 11.041]], "sites_fractional": [["O", 0.6188, 0.2461, 0.8935], ["O", 0.9831, 0.3209, 0.0293], ["O", 0.5938, 0.5478, 0.4049], ["O", 0.3108, 0.4262, 0.0819], ["Zr", 0.0597, 0.8859, 0.2668], ["Zr", 0.5569, 0.3494, 0.7679], ["O", 0.0533, 0.4276, 0.4633], ["Zr", 0.3881, 0.5777, 0.4474], ["O", 0.6884, 0.364, 0.2539], ["O", 0.3093, 0.5848, 0.916], ["Zr", 0.444, 0.8585, 0.0011], ["O", 0.6246, 0.5818, 0.12], ["Zr", 0.8736, 0.1099, 0.3796], ["O", 0.1582, 0.1919, 0.1682], ["O", 0.2193, 0.9354, 0.3808], ["Zr", 0.8489, 0.8283, 0.4793], ["Zr", 0.1261, 0.0584, 0.5579], ["Zr", 0.1216, 0.3066, 0.3202], ["O", 0.4089, 0.0537, 0.2358], ["Zr", 0.9133, 0.9857, 0.793], ["O", 0.447, 0.756, 0.3874], ["Zr", 0.578, 0.9738, 0.2698], ["O", 0.1526, 0.4024, 0.8497], ["Ga", 0.3105, 0.4162, 0.9021], ["O", 0.3659, 0.4057, 0.4703], ["O", 0.1282, 0.7151, 0.2358], ["O", 0.8031, 0.2391, 0.5056], ["O", 0.4881, 0.2683, 0.152], ["O", 0.9102, 0.0174, 0.2252], ["O", 0.2771, 0.7848, 0.0515], ["Zr", 0.4854, 0.4475, 0.1229], ["O", 0.929, 0.7666, 0.3251], ["O", 0.7668, 0.9991, 0.4975], ["Zr", 0.3992, 0.9948, 0.7284], ["O", 0.0291, 0.1914, 0.4576], ["O", 0.3167, 0.0741, 0.5633], ["O", 0.9431, 0.2565, 0.2561], ["O", 0.815, 0.4921, 0.9912], ["O", 0.1724, 0.2543, 0.633], ["O", 0.9549, 0.5876, 0.7628], ["Zr", 0.3252, 0.1771, 0.0989], ["Zr", 0.8507, 0.3958, 0.1475], ["Zr", 0.6928, 0.3987, 0.4448], ["Ga", 0.6469, 0.2098, 0.1799], ["O", 0.5897, 0.3113, 0.569], ["O", 0.3818, 0.3889, 0.7367], ["O", 0.3279, 0.85, 0.8372], ["Zr", 0.3472, 0.2692, 0.5824], ["O", 0.515, 0.7159, 0.9076], ["Zr", 0.1777, 0.9323, 0.9442], ["Zr", 0.6535, 0.1068, 0.5951], ["O", 0.0851, 0.9533, 0.1011], ["O", 0.2948, 0.242, 0.9277], ["O", 0.7517, 0.7034, 0.8325], ["O", 0.8915, 0.5145, 0.2779], ["O", 0.4154, 0.5765, 0.2416], ["O", 0.7091, 0.7297, 0.5643], ["O", 0.7512, 0.0884, 0.7466], ["Zr", 0.6585, 0.5909, 0.9298], ["Zr", 0.9576, 0.3257, 0.5808], ["O", 0.9575, 0.6763, 0.5361], ["O", 0.003, 0.1018, 0.6851], ["O", 0.5411, 0.8243, 0.1542], ["Ga", 0.2525, 0.8128, 0.4971], ["O", 0.6717, 0.8242, 0.3581], ["O", 0.1347, 0.877, 0.6005], ["O", 0.819, 0.4636, 0.5571], ["O", 0.7821, 0.2169, 0.0797], ["Zr", 0.1312, 0.221, 0.814], ["Zr", 0.5796, 0.6811, 0.2682], ["O", 0.5076, 0.9985, 0.4415], ["O", 0.9624, 0.3256, 0.7615], ["O", 0.9888, 0.9673, 0.4372], ["O", 0.5762, 0.9499, 0.6544], ["O", 0.3277, 0.0177, 0.0155], ["O", 0.606, 0.0537, 0.1027], ["Zr", 0.0336, 0.5961, 0.3591], ["O", 0.0522, 0.0926, 0.9227], ["O", 0.2209, 0.6563, 0.4521], ["Zr", 0.2187, 0.608, 0.1033], ["O", 0.8898, 0.8542, 0.6681], ["Zr", 0.0518, 0.7357, 0.695], ["O", 0.4821, 0.169, 0.692], ["O", 0.8406, 0.0142, 0.9613], ["O", 0.2289, 0.0553, 0.7793], ["O", 0.2658, 0.2094, 0.3949], ["O", 0.5174, 0.4535, 0.9391], ["Zr", 0.7919, 0.6158, 0.6794], ["Zr", 0.5483, 0.8176, 0.5312], ["Zr", 0.368, 0.6793, 0.7712], ["Zr", 0.9615, 0.1311, 0.085], ["O", 0.6861, 0.1217, 0.3172], ["Ga", 0.3459, 0.0546, 0.3887], ["O", 0.0716, 0.5791, 0.0156], ["O", 0.1467, 0.4779, 0.2551], ["O", 0.6717, 0.4951, 0.7596], ["O", 0.045, 0.8518, 0.8433], ["O", 0.3752, 0.8456, 0.6095], ["Zr", 0.6717, 0.0836, 0.9324], ["O", 0.2085, 0.6549, 0.7002], ["Zr", 0.988, 0.465, 0.9022], ["O", 0.525, 0.9824, 0.8811], ["O", 0.4649, 0.6386, 0.6085]]}, "structure_after_r2scan": {"lattice_angstrom": [[11.18, 0.151, -0.279], [0.151, 10.926, -0.096], [-0.279, -0.096, 11.021]], "sites_fractional": [["O", 0.6244, 0.2415, 0.8754], ["O", 0.969, 0.3157, 0.0233], ["O", 0.5929, 0.5539, 0.4105], ["O", 0.3192, 0.4105, 0.0792], ["Zr", 0.0513, 0.8839, 0.2697], ["Zr", 0.5582, 0.3574, 0.7627], ["O", 0.058, 0.4303, 0.4579], ["Zr", 0.3961, 0.5695, 0.4487], ["O", 0.6798, 0.3683, 0.2465], ["O", 0.3211, 0.5826, 0.9285], ["Zr", 0.45, 0.8781, 0.0011], ["O", 0.6259, 0.588, 0.1269], ["Zr", 0.8752, 0.1093, 0.3779], ["O", 0.1584, 0.1963, 0.1601], ["O", 0.214, 0.9384, 0.3776], ["Zr", 0.8458, 0.8248, 0.4764], ["Zr", 0.12, 0.0458, 0.5672], ["Zr", 0.1179, 0.3066, 0.3125], ["O", 0.4033, 0.0651, 0.2378], ["Zr", 0.916, 0.9825, 0.7927], ["O", 0.4359, 0.7567, 0.395], ["Zr", 0.5698, 0.9778, 0.2759], ["O", 0.1453, 0.4013, 0.8581], ["Ga", 0.3047, 0.4142, 0.8984], ["O", 0.4072, 0.398, 0.4911], ["O", 0.1294, 0.7157, 0.2379], ["O", 0.826, 0.2634, 0.4733], ["O", 0.4942, 0.2605, 0.1341], ["O", 0.9086, 0.0171, 0.2227], ["O", 0.2757, 0.7843, 0.055], ["Zr", 0.4963, 0.444, 0.1193], ["O", 0.9229, 0.7648, 0.3182], ["O", 0.7687, 0.0074, 0.5013], ["Zr", 0.3909, 0.0007, 0.7281], ["O", 0.0399, 0.1828, 0.4506], ["O", 0.3036, 0.0787, 0.5539], ["O", 0.942, 0.2515, 0.2458], ["O", 0.8173, 0.5006, 0.9956], ["O", 0.1581, 0.2683, 0.6362], ["O", 0.9576, 0.5908, 0.7639], ["Zr", 0.3219, 0.189, 0.0931], ["Zr", 0.8415, 0.3921, 0.1459], ["Zr", 0.6945, 0.3994, 0.4561], ["Ga", 0.6475, 0.2048, 0.1779], ["O", 0.6297, 0.2982, 0.5899], ["O", 0.3795, 0.3994, 0.743], ["O", 0.3294, 0.8531, 0.8402], ["Zr", 0.3292, 0.2727, 0.5853], ["O", 0.518, 0.7253, 0.915], ["Zr", 0.1767, 0.9145, 0.9606], ["Zr", 0.644, 0.0967, 0.5983], ["O", 0.0815, 0.9532, 0.1069], ["O", 0.2925, 0.2353, 0.9145], ["O", 0.7535, 0.7137, 0.8467], ["O", 0.9031, 0.5096, 0.2676], ["O", 0.4155, 0.5709, 0.24], ["O", 0.7099, 0.7331, 0.568], ["O", 0.7481, 0.0685, 0.752], ["Zr", 0.6613, 0.5989, 0.9378], ["Zr", 0.9692, 0.3331, 0.5755], ["O", 0.9671, 0.675, 0.5249], ["O", 0.9922, 0.1008, 0.6811], ["O", 0.5157, 0.8268, 0.1683], ["Ga", 0.2597, 0.8091, 0.4867], ["O", 0.6637, 0.8248, 0.3635], ["O", 0.1384, 0.862, 0.5909], ["O", 0.8189, 0.4748, 0.5625], ["O", 0.7708, 0.2076, 0.0734], ["Zr", 0.1208, 0.2182, 0.8135], ["Zr", 0.5705, 0.6827, 0.2714], ["O", 0.5062, 0.0086, 0.4475], ["O", 0.958, 0.3296, 0.7582], ["O", 0.9812, 0.9592, 0.4407], ["O", 0.5686, 0.9474, 0.6613], ["O", 0.3184, 0.0212, 0.0127], ["O", 0.6029, 0.0336, 0.0991], ["Zr", 0.0382, 0.5978, 0.3554], ["O", 0.053, 0.0868, 0.9195], ["O", 0.2288, 0.6469, 0.4536], ["Zr", 0.2264, 0.6047, 0.1095], ["O", 0.8931, 0.8442, 0.666], ["Zr", 0.0587, 0.7272, 0.6878], ["O", 0.4688, 0.1778, 0.6796], ["O", 0.8483, 0.0099, 0.962], ["O", 0.2172, 0.0574, 0.7529], ["O", 0.2721, 0.2305, 0.3903], ["O", 0.5345, 0.4534, 0.9432], ["Zr", 0.7889, 0.6251, 0.6937], ["Zr", 0.5432, 0.8124, 0.5398], ["Zr", 0.3711, 0.6771, 0.7796], ["Zr", 0.9631, 0.126, 0.0819], ["O", 0.685, 0.1207, 0.3162], ["Ga", 0.3366, 0.0633, 0.3861], ["O", 0.0792, 0.5779, 0.0176], ["O", 0.1574, 0.4755, 0.2553], ["O", 0.6686, 0.5074, 0.7636], ["O", 0.053, 0.8465, 0.8385], ["O", 0.3724, 0.8489, 0.612], ["Zr", 0.6777, 0.0823, 0.9342], ["O", 0.2144, 0.642, 0.7083], ["Zr", 0.9839, 0.4662, 0.9066], ["O", 0.5179, 0.996, 0.8785], ["O", 0.4673, 0.6399, 0.6148]]}, "run_times": ["r²SCAN and HSE06 on the channel's crystal in our DFT code (8 atoms): 15 s on 16 vCPUs (AMD EPYC).", "melt, quench and vibrations of the glass with PET-MAD, 6 runs (103 atoms): 2,707 to 3,228 s each on 4 vCPUs (AMD EPYC).", "r²SCAN relaxation of the glass in our DFT code, 6 runs (103 atoms): 132 to 308 s each on 16 vCPUs (AMD EPYC).", "levels of the glass in our DFT code, once with HSE06 and twice with dielectric-dependent PBE0, 6 runs (103 atoms): 269 to 403 s each on 16 vCPUs (AMD EPYC, Intel Xeon).", "melt and quench of the insulator on the channel with PET-MAD, 10 runs (218 atoms): 753 to 1,411 s each on 16 vCPUs (AMD EPYC, Intel Xeon).", "r²SCAN relaxation of the stack in our DFT code, 10 runs (218 atoms): 116 to 218 s each on 16 vCPUs (AMD EPYC)."]}